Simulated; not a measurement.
{"formula": "HfAl7", "space_group": "Fm-3m", "property": "Bader charges", "method": {"name": "r²SCAN, with Bader's analysis of the density", "program": "our DFT code", "known_error": "In our tests on over 100 crystals, our DFT code's and VASP's mean charges of an element differed by 0.01 e in the median, and by about 0.3 e at most, in perchlorates, where our DFT code's match a calculation with all the electrons."}, "notes": ["Sites are numbered by element in the order of the structure's list, and are given only where an element's atoms differ by 0.05 e or more.", "A Bader charge is not an oxidation state: in a salt it's usually smaller, and in an alloy it also counts how the atoms share the space.", "Our own script averages the atoms' charges, and gives any maximum of the density on a bond between two like atoms of a non-metal or metalloid to those atoms.", "Electrons between the atoms, as in an electride, count as an atom's unless the density has a maximum there.", "The values leave out spin–orbit coupling."], "values": {"mean_charges_e": {"Hf": 0.75, "Al": -0.11}, "charges_of_unlike_sites_e": {"Al1": -0.01, "Al2": -0.12}, "mean_basin_volumes_Å3": {"Hf": 16.7, "Al": 16.6}}, "structure": {"cell": {"a": 8.099}, "sites": [["Hf", "4a", 0, 0, 0], ["Al", "4b", 0.5, 0.5, 0.5], ["Al", "24d", 0, 0.25, 0.25]], "relaxed_in": "r²SCAN", "starting_structure": "a calculated one from the Alexandria database"}, "ground_state": {"method": "r²SCAN", "program": "our DFT code", "energy_above_hull_meV_per_atom": 72, "magnetic_order": "none"}, "run_times": {"this_property": ["Our DFT code, r²SCAN single point with Bader charges (8 atoms, 9×9×9 k-mesh): 11 s on 4 vCPUs (AMD EPYC)."]}}